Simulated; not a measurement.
{"formula": "Sr2ScNbO6", "space_group": "C2/m", "property": "dielectric response", "method": {"name": "r²SCAN perturbation theory, at 0 K", "program": "dft", "known_error": "In our tests against measurements, in r²SCAN, electronic permittivities under 5, in transition metals' compounds, were typically 10% off (4 crystals), and static ones over 40 were from 6 to 130% too high, the largest worst (8, mostly measured at room temperature)."}, "notes": ["The indices and the reflectance, at normal incidence, hold well below the gap and above the vibrations, and the polarisability is by Clausius and Mossotti's relation. A single permittivity is a mean over directions, and the single index and the reflectance follow from the mean electronic permittivity. The principal indices are listed lowest first, and the birefringence is their spread.", "Tensors have x along a and y in the plane of a and b, and a Born tensor is that of the atom at its site's listed position, with a row for each direction of the field. An element's sites are numbered in the structure's order.", "The listed frequencies are harmonic, at Γ and transverse, with each degenerate set given once. Stability away from Γ wasn't calculated.", "The remaining notes are on the crystal's structure and ground state.", "In a wide-gap oxide of Ti, V, Nb, Ta, Mo or W, the gap in r²SCAN is typically 0 to 15% below the measured edge of absorption, by our tests."], "caution": "Some of these results are doubtful; see the notes after them.", "values": {"static_permittivity": 41.3, "electronic_permittivity": 4.51, "ionic_permittivity": 36.8, "refractive_index": 2.12, "principal_refractive_indices": [2.118, 2.121, 2.132], "birefringence": 0.014, "reflectance_below_the_gap": 0.129, "electronic_polarisability_Å3_per_formula_unit": 16.9, "static_permittivity_tensor": [[39.4, 0, 3.7], [0, 51.0, 0], [3.7, 0, 33.7]], "electronic_permittivity_tensor": [[4.52, 0, -0.02], [0, 4.49, 0], [-0.02, 0, 4.52]], "born_charges_e": [{"site": "Sr", "mean": 2.49, "tensor": [[2.48, 0, -0.02], [0, 2.48, 0], [-0.12, 0, 2.52]]}, {"site": "Sc", "mean": 4.89, "tensor": [[4.85, 0, -0.44], [0, 4.83, 0], [0.42, 0, 4.98]]}, {"site": "Nb", "mean": 6.98, "tensor": [[7.1, 0, 0.26], [0, 6.9, 0], [-0.3, 0, 6.94]]}, {"site": "O1", "mean": -2.81, "tensor": [[-3.52, 0, -1.35], [0, -1.78, 0], [-1.35, 0, -3.14]]}, {"site": "O2", "mean": -2.81, "tensor": [[-2.47, 0.91, 0.73], [0.96, -3.28, -1.07], [0.71, -1.06, -2.67]]}], "infrared_active_frequencies_cm-1": [110, 137, 168, 209, 224, 228, 235, 242, 290, 362, 368, 373, 529, 530, 551], "permittivity_that_each_adds": [9.53, 5.53, 1.81, 0.03, 5.82, 2.84, 6.36, 2.41, 0.21, 0.01, 0.22, 0.19, 0.69, 0.63, 0.55], "other_optical_frequencies_cm-1": [62, 69, 130, 132, 144, 218, 403, 415, 431, 548, 548, 819], "highest_polar_longitudinal_frequency_cm-1": 754}, "structure": {"cell": {"a": 9.852, "b": 5.699, "c": 5.731, "beta": 125.46}, "sites": [["Sr", "4i", 0.2498, 0, 0.7438], ["Sc", "2a", 0, 0, 0], ["Nb", "2d", 0, 0.5, 0.5], ["O", "4i", 0.2569, 0, 0.1907], ["O", "8j", 0.0355, 0.2555, 0.2926]], "relaxed_in": "r²SCAN", "starting_structure": "a calculated one from the Open Quantum Materials Database"}, "ground_state": {"method": "r²SCAN", "program": "dft", "energy_above_hull_meV_per_atom": 0, "magnetic_order": "none"}, "notes_on_the_results": {"notes": ["The k-mesh may be coarse for the vibrations. It wasn't refined further, since a small error in their forces would change the static permittivity by under 4%.", "Of the 36.8 that the ions add to the mean permittivity, 9.53 comes from the vibration at 110 cm⁻¹ (kinetic energy 47% Sr and 46% O), 6.36 from that at 235 cm⁻¹ (48% O, 28% Sc and 23% Nb) and 5.82 from that at 224 cm⁻¹ (36% O, 33% Sc and 27% Nb). The polar vibrations' mean frequency, weighted by what each adds and taken over inverse squares, is 157 cm⁻¹.", "The lowest optical vibration's kinetic energy is 84% O and 16% Sr, and the highest one's 100% O.", "The structure's symmetry forbids piezoelectricity."]}, "run_times": {"this_property": ["r²SCAN DFPT Γ-point phonons, permittivity and Born charges with their ground state (10 atoms, 4×4×4 k-mesh, further k-points of its own for the field's response): 16 s on 16 vCPUs (AMD EPYC)."]}}